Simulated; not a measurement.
{"formula": "Ag2CrTi2S6", "space_group": "C2/m", "property": "Bader charges", "method": {"name": "r²SCAN, with Bader's analysis of the density", "program": "our DFT code", "known_error": "In our tests on over 100 crystals, our DFT code's and VASP's mean charges of an element differed by 0.01 e in the median, and by about 0.3 e at most, in perchlorates, where our DFT code's match a calculation with all the electrons."}, "notes": ["A Bader charge is not an oxidation state: in a salt it's usually smaller, and in an alloy it also counts how the atoms share the space.", "Our own script averages the atoms' charges, and gives any maximum of the density on a bond between two like atoms of a non-metal or metalloid to those atoms.", "The remaining notes are on the crystal's structure and ground state.", "r²SCAN can choose the wrong magnetic order, or give one to a crystal that really has none."], "caution": "The crystal's structure or ground state is in some doubt; see the notes after the results.", "values": {"mean_charges_e": {"Ag": 0.49, "Cr": 1.4, "Ti": 1.8, "S": -1.0}, "mean_basin_volumes_Å3": {"Ag": 20.2, "Cr": 9.5, "Ti": 9.2, "S": 23.9}}, "structure": {"cell": {"a": 5.996, "b": 10.659, "c": 8.139, "beta": 125.48}, "sites": [["Ag", "4g", 0, 0.1456, 0], ["Cr", "2c", 0, 0, 0.5], ["Ti", "4h", 0, 0.3506, 0.5], ["S", "4i", 0.498, 0, 0.72], ["S", "8j", 0.0005, 0.1652, 0.3007]], "relaxed_in": "r²SCAN", "starting_structure": "a calculated one from the Alexandria database"}, "ground_state": {"method": "r²SCAN", "program": "our DFT code", "energy_above_hull_meV_per_atom": 39, "magnetic_order": "antiferromagnetic"}, "notes_on_the_results": {"notes": ["The remaining notes are on the crystal's structure and ground state.", "The crystal's relaxation moved far from the starting structure.", "Calculated moments can open a gap as narrow as this crystal's in one that is really a metal, as r²SCAN's do in TaSe₂, though a real gap may also be wider."]}, "run_times": {"this_property": ["Our DFT code, r²SCAN single point with Bader charges (22 atoms, 240 k-points, spin-polarised): 93 s on 16 vCPUs (AMD EPYC)."]}}